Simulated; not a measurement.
{"formula": "HfCrC", "space_group": "P-62m", "property": "surface energy and work function", "of": {"face": "(1 1 -2 0)", "terminations": ["half a plane of Cr, with 2 Cr at 0.88 Å beneath it as cut", "half a plane of Cr, with 2 Hf at 0.21 Å beneath it as cut"]}, "method": {"name": "r²SCAN on a slab", "program": "dft", "known_error": "In our r²SCAN tests on four faces of Fe and Ni, work functions were 0.25 to 1.0 eV too low, and Fe's mean surface energy matched measurement; other magnets' are untested."}, "notes": ["The surface stress is rough: in our test on one face of a metal, it went from 0.8 to 1.9 N/m with the mesh and the thickness.", "The moments are sizes, for each element's outermost atoms, however deep those lie. Each is within a sphere whose radius is about 0.4 of its atom's shortest bond, so a change in that bond at the face changes the value by that alone.", "The cut leaves half of one plane on each side, and a face that ends in a whole plane can have very different values.", "The cut breaks 32.1 Hf–Cr (2.70 to 2.72 Å), 14.6 Hf–C (2.46 to 2.52 Å), 11.7 Cr–C (2.17 to 2.40 Å), 11.7 Hf–Hf (3.23 Å) and 2.9 Cr–Cr (2.54 Å) bonds per nm², for the two new faces together.", "The slab's two sides differ, so its energy and stress are their means, and any pair of numbers is in the order of the terminations.", "The slab is bare and stoichiometric. A learned potential (PET-OMat) chose its cut and starting positions, from which r²SCAN relaxed it, with its middle held. A reconstruction may have been missed, and no other thickness was tried.", "The values leave out spin–orbit coupling.", "The remaining notes are on the crystal's structure and ground state.", "r²SCAN can give a metal moments that are too large, or that the real one lacks, and can choose the wrong order."], "caution": "Some of these results are doubtful; see the notes after them.", "values": {"mean_surface_energy_J_per_m2": 2.24, "work_function_eV": [3.88, 4.11], "mean_tensile_surface_stress_averaged_over_directions_N_per_m": 4.0, "outer_atoms_move_out_from_slab_middle_A": [{"Cr": 0.77}, {"Cr": 0.15}], "moment_within_spheres_of_topmost_atoms_μB": [{"Cr": 4.06}, {"Cr": 2.66}], "their_moment_within_spheres_in_the_crystal_μB": [{"Cr": 1.52}, {"Cr": 1.52}]}, "structure": {"cell": {"a": 6.16, "c": 3.207}, "sites": [["Hf", "3f", 0.409, 0, 0], ["Cr", "3g", 0.7619, 0, 0.5], ["C", "1a", 0, 0, 0], ["C", "2d", "1/3", "2/3", 0.5]], "relaxed_in": "r²SCAN", "starting_structure": "a guess, made by putting other elements into a known structure and scaling its cell", "slab": {"atoms": 72, "thickness_A": 12.3, "surface_cell": {"a": 3.21, "b": 21.34, "gamma": 90.0}}}, "ground_state": {"method": "r²SCAN", "program": "dft", "energy_above_hull_meV_per_atom": 506, "magnetic_order": "ferromagnetic"}, "notes_on_the_results": {"notes": ["Those differ slightly, which adds to the error of any difference between the runs, and can by itself fail a check.", "Relaxing moves C atoms by up to 2.0 Å, so the values are of a face that has rearranged, and may no longer end as it was cut.", "The slab was started in the crystal's magnetic order, and no other was tried, but the spins of some Cr atoms near a face turned over."]}, "run_times": {"this_property": ["The learned potential PET-OMat, first guess at the structure, which DFT may not use (9 atoms): 10 s on 4 vCPUs (AMD EPYC).", "The learned potential PET-OMat, screening and relaxations of candidate slabs, 3 runs (at most 96 atoms): from 39 s (1 face) to 4.6 min (10 faces) on 16 vCPUs (AMD EPYC), summing to 7.7 min.", "r²SCAN relaxation in a fixed cell (18 atoms, 72 k-points, spin-polarised, cell with vacuum, 7 steps): 10 min on 16 vCPUs (AMD EPYC).", "r²SCAN single point, 8 runs (spin-polarised): from 20 s (9 atoms, 1,701 k-points) to 6.7 min (72 atoms, 51 k-points, cell with vacuum) on 16 vCPUs (AMD EPYC), summing to 16 min.", "r²SCAN relaxation in a fixed cell, 3 runs (spin-polarised, cell with vacuum): from 2.0 min (36 atoms, 36 k-points, 10 steps) to 7.7 min (72 atoms, 24 k-points, 8 steps) on 16 vCPUs (AMD EPYC), summing to 13 min.", "Together these used 13 vCPU-hours.", "These runs were for 4 cuts of its faces together."]}}